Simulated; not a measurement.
{"title": "Electromigration barriers: the Mo adatom on Mo3Si(100)", "crystal": {"formula": "Mo3Si", "structure": "A15", "space group": "Pm-3n (223)", "r²SCAN conventional cell's edges in Å, and its angles": [4.884, 4.884, 4.884, 90.0, 90.0, 90.0]}, "face": "An ideal cut, bare and relaxed, with no search for a reconstruction or segregation. It has Mo and Si outermost. Of this plane's 2 ideal cuts it's the lowest in r²SCAN, at the exact composition. Of the 5 densest lattice planes that were compared, this has the lowest r²SCAN surface energy, as the mean of a cut's two sides. Those cuts are all between whole layers. A face with only part of its top layer wasn't among them, and can be lower.", "method": "Plane-wave PAW DFT, in a periodic slab of 128 atoms, 8.4 Å thick, with its lowest layers held, about 15 Å of vacuum and a dipole correction, at the perfect crystal's lattice at 0 K, with no spin–orbit coupling or zero-point energy. The learned potential PET-MAD proposed the starting structures, and gives none of the values. Structures and vibrations are r²SCAN's, without spin, with 0.25 eV of Gaussian smearing and k-points about 0.23 Å⁻¹ apart. Energies are single points on an interpolated mesh that is twice as fine, extrapolated from 0.15 eV of smearing to none, each with a search for lower electronic and magnetic states at 0.32 Å⁻¹. PBEsol and RPBE take those structures, scaled to their own volumes of the crystal. The smooth cutoff's middle is 450 eV in r²SCAN and 360 eV in the others.", "lab_check": "This method missed its lab check. The main method differed from 11 measured barriers of a metal's own adatom, on faces of Al, Cu, Ir, Rh and W, by 22% on average (9 too high), and gave no value for 1 more. Our limit for passing is 20%. Vacancies, formation energies and compounds' faces are unchecked.", "our_tests": "In r²SCAN, on pure metals, larger slabs moved 47 defects' easiest barriers on average by 5% of their mean size (0.29 eV at most, and 8 by over 10%), their formation energies by 10% (0.22 eV, and 22), and 39 activation energies by 4% (0.28 eV, and 7). Denser k-points moved barriers and activation energies by under 1% on average, and δD's prefactor by up to twofold. Compounds' faces weren't tested so. A search can miss a lower form or route. ", "about": "As this defect travels it carries 1 Mo atom with it. A migration barrier is the highest saddle of the lowest route found on which the defect advances without end, over the lowest form that has the same atoms, which needn't lie on that route. How much it carries depends on its number too, so the activation energy adds its formation energy, with atoms taken from or given to the bulk. That is an effective energy at 300 °C, with the chemical potentials that the bulk's single defects set at the exact composition. δD is its number per area in equilibrium, with its vibrations' entropy, times its diffusion coefficient and an atom's volume, on a terrace with no steps or thermal expansion. Neither δD nor the activation energy is given where it forms for under 0.15 eV in this slab, since a face with so cheap a defect wouldn't stay as it was cut. Rates are from classical harmonic transition-state theory, with the forms in equilibrium with each other, and are poor for barriers under about 0.15 eV. All methods use r²SCAN's vibrations of all the free atoms, in which any mode under 0.7 THz counts as that, but for a saddle's unstable one. Diffusion is that of a walk on the listed hops. A hop with no prefactor of its own takes that of r²SCAN's limiting one, and a form with no vibrations of its own takes the entropy of r²SCAN's lowest. The walk's count of parallel paths can be threefold off. The temperatures stand for a working chip, an accelerated test and the hottest step in making its wiring, at zero pressure. The current's force isn't calculated here. Lengths are in Å, volumes in Å³, charges in e and moments in μB. Bader charges are rough, and are left out where the program found their basins unstable.", "search": {"about": "The potential tried the extra atom's hops, alone and in exchange with a neighbour. The defect could have at most two further misplaced atoms or empty sites, within about 5 Å, and no deeper than 1.6 Å. It sought no saddle over 7 eV. r²SCAN screened the likely hops by single points, and refined the lowest routes by climbing-image elastic bands.", "on the potential": {"forms": 7, "elastic bands": 108}, "in r²SCAN": {"single points": 12, "relaxations": 2, "elastic bands": 2}}, "supercell": [[9.7678, -9.7678, 0.0], [9.7678, 9.7678, 0.0], [0.0, 0.0, 24.0]], "top layers of the clean face, in r²SCAN": {"Si": {"mean Bader charge": -0.59}, "Mo": {"mean Bader charge": 0.18}}, "forms, with energies over each method's lowest": [{"form": 1, "energy, eV": {"r²SCAN": 0.0, "PBEsol": 0.0, "RPBE": 0.0}, "in r²SCAN": {"parts": [{"part": "Mo adatom", "height over the top": 1.12, "straight beneath": "Mo, 2.3 down", "neighbours": {"Mo": "1 at 2.28, 4 at 2.96", "Si": "2 at 2.67"}, "Bader charge": 0.07}], "structure": {"elements, in order": "Si8Mo32Si24Mo65", "positions": [[2.442, 2.442, 7.721], [7.3259, -2.442, 7.721], [7.3259, 2.442, 7.721], [7.3259, 7.3259, 7.721], [12.2098, -2.442, 7.721], [12.2098, 2.442, 7.721], [2.442, -2.442, 7.721], [7.3259, -7.3259, 7.721], [9.7678, -7.3259, 6.5], [3.6629, 0.0, 7.721], [1.221, 0.0, 7.721], [9.7678, -7.3259, 8.942], [4.8839, -2.442, 6.5], [8.5468, -4.8839, 7.721], [6.1049, -4.8839, 7.721], [4.8839, -2.442, 8.942], [4.8839, 2.442, 6.5], [8.5468, 0.0, 7.721], [6.1049, 0.0, 7.721], [4.8839, 2.442, 8.942], [14.6518, -2.442, 6.5], [8.5468, 4.8839, 7.721], [6.1049, 4.8839, 7.721], [14.6518, -2.442, 8.942], [9.7678, -2.442, 6.5], [13.4308, -4.8839, 7.721], [10.9889, -4.8839, 7.721], [9.7678, -2.442, 8.942], [9.7678, 2.442, 6.5], [13.4308, 0.0, 7.721], [10.9889, 0.0, 7.721], [9.7678, 2.442, 8.942], [9.7678, 7.3259, 6.5], [13.4308, 4.8839, 7.721], [10.9889, 4.8839, 7.721], [9.7678, 7.3259, 8.942], [14.6518, 2.442, 6.5], [18.3147, 0.0, 7.721], [15.8728, 0.0, 7.721], [14.6518, 2.442, 8.942], [-0.0001, -0.0163, 10.1102], [2.4689, 2.4423, 12.5466], [-0.0003, -0.0316, 15.048], [4.8832, -4.8853, 10.1186], [7.3317, -2.4405, 12.5316], [4.9049, -4.8875, 14.9582], [4.8845, 0.0015, 10.1185], [7.3235, 2.4423, 12.5297], [4.8622, 0.0046, 14.9581], [4.8844, 4.8826, 10.1186], [7.3315, 7.3252, 12.5315], [4.8622, 4.8804, 14.9581], [9.7677, -4.8674, 10.1102], [12.2035, -2.4406, 12.5315], [9.7675, -4.8508, 15.0482], [9.7677, -0.0022, 10.1154], [12.2117, 2.4423, 12.5296], [9.7675, 0.0063, 14.9432], [9.7677, 4.8863, 10.1154], [2.4357, -2.4427, 12.5315], [9.7675, 4.8789, 14.9433], [14.651, 0.0015, 10.1185], [7.2984, -7.3255, 12.5467], [14.6727, 0.0046, 14.9581], [2.4412, 1.2255, 10.1113], [12.209, -6.1091, 10.1113], [9.7676, -7.3257, 11.3502], [3.6649, -0.0035, 12.534], [1.2068, 0.0237, 12.5447], [9.7674, -7.3257, 13.7823], [2.3979, 1.1998, 14.8557], [12.1656, -6.0826, 14.8558], [7.3239, -3.6591, 10.1126], [7.3259, -1.2245, 10.1103], [4.8838, -2.4417, 11.4649], [8.5605, -4.907, 12.5448], [6.1024, -4.8797, 12.5341], [4.8836, -2.4415, 13.9931], [7.3139, -3.6673, 14.8216], [7.3248, -1.196, 14.8068], [7.3263, 1.2257, 10.1092], [7.3263, 3.6586, 10.1093], [4.8826, 2.4422, 11.465], [8.5551, 0.0026, 12.5232], [6.093, 0.0016, 12.5309], [4.8579, 2.4425, 13.9996], [7.3112, 1.2061, 14.8047], [7.3113, 3.679, 14.8046], [7.3259, 6.1088, 10.1103], [17.0918, -1.2245, 10.1125], [14.6515, -2.4417, 11.4649], [8.5551, 4.8821, 12.5232], [6.093, 4.883, 12.5309], [14.6515, -2.4414, 13.9931], [7.3247, 6.0812, 14.8068], [17.082, -1.2154, 14.8216], [12.2115, -3.6591, 10.1125], [12.2096, -1.2245, 10.1103], [9.7676, -2.4461, 11.4598], [13.4327, -4.8797, 12.534], [10.9746, -4.907, 12.5448], [9.7675, -2.4424, 13.9917], [12.2209, -3.6675, 14.8216], [12.2103, -1.1961, 14.8067], [12.2092, 1.2257, 10.1092], [12.2092, 3.6586, 10.1093], [9.7676, 2.4422, 11.4571], [13.4421, 0.0016, 12.5308], [10.98, 0.0026, 12.5232], [9.7675, 2.4425, 13.9771], [12.2237, 1.2061, 14.8047], [12.2236, 3.6789, 14.8046], [12.2095, 6.1088, 10.1103], [2.4436, -1.2245, 10.1125], [9.7676, 7.3306, 11.4598], [13.442, 4.8831, 12.5308], [10.98, 4.8821, 12.5232], [9.7675, 7.3273, 13.9916], [12.2104, 6.0812, 14.8068], [2.4528, -1.2154, 14.8216], [17.0943, 1.2255, 10.1114], [7.3265, -6.1091, 10.1113], [14.6526, 2.4422, 11.4649], [18.3283, 0.0237, 12.5448], [15.8702, -0.0034, 12.534], [14.6768, 2.4425, 13.9994], [17.137, 1.1999, 14.8558], [7.3694, -6.0826, 14.856], [-0.0022, 2.4441, 16.0592]]}}}, {"form": 2, "energy, eV": {"r²SCAN": 1.69, "PBEsol": 1.78, "RPBE": 1.48}, "in r²SCAN": {"parts": [{"part": "Mo adatom", "height over the top": 1.82, "straight beneath": "no atom", "neighbours": {"Mo": "2 at 2.38", "Si": "1 at 2.47"}}]}}], "hops, with energies likewise": [{"hop": 1, "from form": 2, "to form": 1, "moves": ["Mo goes 3.1 Å"], "saddle, eV": {"r²SCAN": 1.71, "PBEsol": 1.83, "RPBE": 1.53}, "r²SCAN Vineyard prefactor from form 1, THz": 0.85}, {"hop": 2, "from form": 2, "to form": 2, "moves": ["Mo goes 1.31 Å"], "saddle, eV": {"r²SCAN": 1.81, "PBEsol": 1.89, "RPBE": 1.61}, "r²SCAN Vineyard prefactor from form 1, THz": 2.6}], "directions": {"along [001]": {"the hops in one period of r²SCAN's route, each in some orientation and sense": [1, 1], "limiting hop": {"r²SCAN": 1, "PBEsol": 1, "RPBE": 1}, "migration barrier, eV": {"r²SCAN": 1.71, "PBEsol": 1.83, "RPBE": 1.53, "spread": "0.30 eV, or 18% of their mean size"}, "activation energy, with its formation, eV": {"r²SCAN": 3.06, "PBEsol": 3.2, "RPBE": 2.8, "spread": "0.40 eV, or 13% of their mean size"}, "rates": {"r²SCAN unstable mode, i THz": 0.5, "r²SCAN Vineyard prefactor from form 1, in the fixed cell, THz": 0.85, "log10 of the passages over one such saddle each way, per second, over the number of defects in the lowest form": {"100 °C": {"r²SCAN": -11.1, "PBEsol": -12.8, "RPBE": -8.7, "spread": 4.1}, "300 °C": {"r²SCAN": -3.1, "PBEsol": -4.2, "RPBE": -1.5, "spread": 2.7}, "400 °C": {"r²SCAN": -0.8, "PBEsol": -1.8, "RPBE": 0.5, "spread": 2.3}}}, "log10 of the defect's own diffusion coefficient at 300 °C, in cm²/s": {"r²SCAN": -17.7, "PBEsol": -18.8, "RPBE": -16.1}, "log10 of δD, in cm³/s": {"100 °C": {"r²SCAN": -51.1, "PBEsol": -53.0, "RPBE": -47.6, "spread": 5.4}, "300 °C": {"r²SCAN": -36.7, "PBEsol": -37.9, "RPBE": -34.4, "spread": 3.5}, "400 °C": {"r²SCAN": -32.7, "PBEsol": -33.7, "RPBE": -30.7, "spread": 3.0}}, "limiting saddle, in r²SCAN": {"moving atoms": [{"element": "Mo", "off the straight line": 0.08, "neighbours": {"Mo": "1 at 2.26, 1 at 2.70", "Si": "1 at 2.39"}, "Bader charge": -0.01}], "structure": {"elements, in order": "Si8Mo32Si24Mo65", "positions": [[2.442, 2.442, 7.721], [7.3259, -2.442, 7.721], [7.3259, 2.442, 7.721], [7.3259, 7.3259, 7.721], [12.2098, -2.442, 7.721], [12.2098, 2.442, 7.721], [2.442, -2.442, 7.721], [7.3259, -7.3259, 7.721], [9.7678, -7.3259, 6.5], [3.6629, 0.0, 7.721], [1.221, 0.0, 7.721], [9.7678, -7.3259, 8.942], [4.8839, -2.442, 6.5], [8.5468, -4.8839, 7.721], [6.1049, -4.8839, 7.721], [4.8839, -2.442, 8.942], [4.8839, 2.442, 6.5], [8.5468, 0.0, 7.721], [6.1049, 0.0, 7.721], [4.8839, 2.442, 8.942], [14.6518, -2.442, 6.5], [8.5468, 4.8839, 7.721], [6.1049, 4.8839, 7.721], [14.6518, -2.442, 8.942], [9.7678, -2.442, 6.5], [13.4308, -4.8839, 7.721], [10.9889, -4.8839, 7.721], [9.7678, -2.442, 8.942], [9.7678, 2.442, 6.5], [13.4308, 0.0, 7.721], [10.9889, 0.0, 7.721], [9.7678, 2.442, 8.942], [9.7678, 7.3259, 6.5], [13.4308, 4.8839, 7.721], [10.9889, 4.8839, 7.721], [9.7678, 7.3259, 8.942], [14.6518, 2.442, 6.5], [18.3147, 0.0, 7.721], [15.8728, 0.0, 7.721], [14.6518, 2.442, 8.942], [-0.0071, -0.0008, 10.0981], [2.4415, 2.4413, 12.5537], [-0.0393, 0.0165, 14.899], [4.8858, -4.8801, 10.1132], [7.3271, -2.4394, 12.5323], [4.9058, -4.9106, 14.9451], [4.8815, -0.0066, 10.1212], [7.3299, 2.4407, 12.5209], [5.01, 0.0955, 14.9579], [4.8823, 4.8846, 10.1118], [7.3233, 7.3243, 12.516], [4.8872, 4.8935, 14.9475], [9.7677, -4.884, 10.1134], [12.211, -2.4452, 12.5246], [9.7749, -4.8711, 14.9504], [9.7682, -0.0003, 10.1096], [12.2139, 2.4415, 12.5245], [9.797, 0.0027, 14.9476], [9.769, 4.8839, 10.1097], [2.4454, -2.4703, 12.5021], [9.7641, 4.8722, 14.943], [14.6499, 0.0019, 10.1092], [7.3271, -7.3232, 12.5233], [14.655, -0.0058, 14.9432], [2.4447, 1.2272, 10.1084], [12.2099, -6.1097, 10.1102], [9.7717, -7.3222, 11.4607], [3.6661, -0.0064, 12.5547], [1.1993, 0.0171, 12.4871], [9.7907, -7.3156, 13.987], [2.5172, 1.1896, 14.9233], [12.2199, -6.0928, 14.8315], [7.3248, -3.6552, 10.1097], [7.3243, -1.2237, 10.1086], [4.8854, -2.4387, 11.4799], [8.5589, -4.8823, 12.5262], [6.0976, -4.8775, 12.5275], [4.8606, -2.4502, 14.0363], [7.3205, -3.6797, 14.8057], [7.3633, -1.2123, 14.8178], [7.3241, 1.2256, 10.1083], [7.3251, 3.6593, 10.1051], [4.882, 2.4403, 11.4459], [8.5603, 0.0016, 12.5186], [6.1014, -0.0056, 12.5333], [4.8918, 2.4665, 13.9489], [7.3787, 1.2073, 14.7963], [7.3239, 3.6879, 14.7919], [7.3265, 6.1091, 10.1009], [17.0879, -1.2253, 10.1024], [14.6507, -2.4423, 11.4519], [8.5531, 4.873, 12.5171], [6.0964, 4.8881, 12.515], [14.6526, -2.4414, 13.9745], [7.3191, 6.087, 14.8018], [17.0914, -1.2079, 14.7953], [12.2089, -3.6584, 10.1051], [12.2106, -1.2269, 10.1052], [9.7693, -2.4425, 11.4559], [13.4388, -4.8844, 12.5215], [10.9838, -4.883, 12.5226], [9.767, -2.4367, 13.9795], [12.2136, -3.6871, 14.8033], [12.2136, -1.2164, 14.8039], [12.2108, 1.2242, 10.1059], [12.2123, 3.6583, 10.1034], [9.772, 2.4415, 11.4552], [13.44, -0.0036, 12.5154], [10.9842, -0.005, 12.5162], [9.7871, 2.4432, 13.9814], [12.224, 1.1887, 14.7943], [12.2049, 3.6567, 14.8188], [12.2125, 6.1075, 10.1093], [2.4366, -1.2204, 10.1073], [9.7697, 7.3254, 11.4537], [13.4402, 4.8839, 12.5306], [10.9779, 4.8804, 12.5249], [9.7297, 7.3097, 13.9853], [12.2307, 6.0195, 14.8266], [2.3216, -1.2558, 14.8024], [17.0921, 1.2275, 10.1059], [7.3271, -6.1072, 10.107], [14.6525, 2.4444, 11.4561], [18.3127, 0.0072, 12.5138], [15.861, -0.0004, 12.515], [14.6602, 2.4325, 13.9798], [17.0931, 1.2109, 14.7986], [7.3482, -6.0915, 14.8021], [3.4889, -0.6474, 16.6394]]}}}, "across [001]": {"the hops in one period of r²SCAN's route, each in some orientation and sense": [2, 1, 1], "limiting hop": {"r²SCAN": 2, "PBEsol": 2, "RPBE": 2}, "migration barrier, eV": {"r²SCAN": 1.81, "PBEsol": 1.89, "RPBE": 1.61, "spread": "0.28 eV, or 16% of their mean size"}, "activation energy, with its formation, eV": {"r²SCAN": 3.17, "PBEsol": 3.26, "RPBE": 2.89, "spread": "0.37 eV, or 12% of their mean size"}, "rates": {"r²SCAN unstable mode, i THz": 2.0, "r²SCAN Vineyard prefactor from form 1, in the fixed cell, THz": 2.6, "log10 of the passages over one such saddle each way, per second, over the number of defects in the lowest form": {"100 °C": {"r²SCAN": -12.1, "PBEsol": -13.1, "RPBE": -9.3, "spread": 3.8}, "300 °C": {"r²SCAN": -3.5, "PBEsol": -4.2, "RPBE": -1.8, "spread": 2.4}, "400 °C": {"r²SCAN": -1.1, "PBEsol": -1.7, "RPBE": 0.4, "spread": 2.1}}}, "log10 of the defect's own diffusion coefficient at 300 °C, in cm²/s": {"r²SCAN": -18.3, "PBEsol": -19.1, "RPBE": -16.6}, "log10 of δD, in cm³/s": {"100 °C": {"r²SCAN": -52.1, "PBEsol": -53.5, "RPBE": -48.3, "spread": 5.2}, "300 °C": {"r²SCAN": -37.2, "PBEsol": -38.2, "RPBE": -34.8, "spread": 3.4}, "400 °C": {"r²SCAN": -33.1, "PBEsol": -34.0, "RPBE": -31.1, "spread": 2.9}}, "limiting saddle, in r²SCAN": {"moving atoms": [{"element": "Mo", "off the straight line": 0.02, "neighbours": {"Mo": "2 at 2.33", "Si": "2 at 2.89"}, "Bader charge": 0.12}], "structure": {"elements, in order": "Si8Mo32Si24Mo65", "positions": [[2.442, 2.442, 7.721], [7.3259, -2.442, 7.721], [7.3259, 2.442, 7.721], [7.3259, 7.3259, 7.721], [12.2098, -2.442, 7.721], [12.2098, 2.442, 7.721], [2.442, -2.442, 7.721], [7.3259, -7.3259, 7.721], [9.7678, -7.3259, 6.5], [3.6629, 0.0, 7.721], [1.221, 0.0, 7.721], [9.7678, -7.3259, 8.942], [4.8839, -2.442, 6.5], [8.5468, -4.8839, 7.721], [6.1049, -4.8839, 7.721], [4.8839, -2.442, 8.942], [4.8839, 2.442, 6.5], [8.5468, 0.0, 7.721], [6.1049, 0.0, 7.721], [4.8839, 2.442, 8.942], [14.6518, -2.442, 6.5], [8.5468, 4.8839, 7.721], [6.1049, 4.8839, 7.721], [14.6518, -2.442, 8.942], [9.7678, -2.442, 6.5], [13.4308, -4.8839, 7.721], [10.9889, -4.8839, 7.721], [9.7678, -2.442, 8.942], [9.7678, 2.442, 6.5], [13.4308, 0.0, 7.721], [10.9889, 0.0, 7.721], [9.7678, 2.442, 8.942], [9.7678, 7.3259, 6.5], [13.4308, 4.8839, 7.721], [10.9889, 4.8839, 7.721], [9.7678, 7.3259, 8.942], [14.6518, 2.442, 6.5], [18.3147, 0.0, 7.721], [15.8728, 0.0, 7.721], [14.6518, 2.442, 8.942], [-0.0027, 0.0, 10.1187], [2.442, 2.4817, 12.5046], [0.0782, 0.0, 15.0805], [4.8837, -4.8871, 10.1112], [7.3254, -2.4413, 12.5278], [4.8988, -4.896, 14.9361], [4.8866, 0.0, 10.1187], [7.3254, 2.4413, 12.5278], [4.8057, 0.0, 15.0804], [4.8837, 4.887, 10.1112], [7.3263, 7.3265, 12.5278], [4.8989, 4.896, 14.9361], [9.768, -4.8808, 10.1112], [12.2098, -2.4361, 12.5265], [9.7529, -4.8719, 14.9361], [9.767, 0.0, 10.1144], [12.2098, 2.4361, 12.5264], [9.7485, 0.0, 14.9496], [9.768, 4.8808, 10.1112], [2.442, -2.4817, 12.5046], [9.7529, 4.8719, 14.9361], [14.6526, 0.0, 10.1144], [7.3263, -7.3265, 12.5278], [14.6711, 0.0, 14.9497], [2.442, 1.2233, 10.1159], [12.2098, -6.1023, 10.1031], [9.7685, -7.3233, 11.4518], [3.6775, 0.0, 12.531], [1.2064, 0.0, 12.531], [9.7606, -7.3178, 13.9603], [2.442, 1.2973, 14.8072], [12.2098, -6.0149, 14.826], [7.3235, -3.6582, 10.1045], [7.3228, -1.2246, 10.1106], [4.8833, -2.4446, 11.4518], [8.553, -4.8754, 12.5152], [6.0988, -4.8924, 12.5152], [4.8911, -2.4501, 13.9603], [7.3257, -3.6792, 14.8016], [7.2971, -1.1988, 14.8136], [7.3228, 1.2246, 10.1106], [7.3235, 3.6582, 10.1045], [4.8832, 2.4446, 11.4518], [8.5492, 0.0, 12.5273], [6.0953, 0.0, 12.5464], [4.8912, 2.4501, 13.9603], [7.2971, 1.1988, 14.8136], [7.3257, 3.6792, 14.8016], [7.3283, 6.1096, 10.1045], [17.0968, -1.2246, 10.1106], [14.6534, -2.4368, 11.4566], [8.553, 4.8754, 12.5152], [6.0988, 4.8924, 12.5152], [14.6598, -2.4321, 13.983], [7.3261, 6.0887, 14.8016], [17.1225, -1.1988, 14.8136], [12.2098, -3.6545, 10.1005], [12.2098, -1.2222, 10.1072], [9.7663, -2.4368, 11.4566], [13.4397, -4.8723, 12.5214], [10.9799, -4.8722, 12.5214], [9.7598, -2.4321, 13.983], [12.2098, -3.6607, 14.8062], [12.2098, -1.1896, 14.8044], [12.2098, 1.2222, 10.1072], [12.2098, 3.6545, 10.1004], [9.7663, 2.4368, 11.4566], [13.4407, 0.0, 12.5236], [10.9789, 0.0, 12.5236], [9.7598, 2.4321, 13.983], [12.2098, 1.1896, 14.8044], [12.2098, 3.6606, 14.8062], [12.2098, 6.1023, 10.1031], [2.442, -1.2233, 10.1159], [9.7685, 7.3233, 11.4518], [13.4397, 4.8722, 12.5214], [10.9799, 4.8722, 12.5214], [9.7606, 7.3178, 13.9603], [12.2098, 6.0149, 14.826], [2.442, -1.2974, 14.8072], [17.0968, 1.2246, 10.1106], [7.3282, -6.1096, 10.1045], [14.6534, 2.4368, 11.4566], [18.3243, 0.0, 12.5464], [15.8705, 0.0, 12.5273], [14.6598, 2.4321, 13.983], [17.1225, 1.1988, 14.8136], [7.326, -6.0887, 14.8016], [2.4419, -0.0001, 16.7403]]}}}}, "for reference, copper's adatom on (111), calculated alike": {"migration barrier, eV": {"r²SCAN": 0.05, "PBEsol": 0.05, "RPBE": 0.05}, "activation energy, with its formation, eV": {"r²SCAN": 0.94, "PBEsol": 0.99, "RPBE": 0.75}}, "run_times": ["r²SCAN relaxation of the crystal, and its stresses in each functional, in the DFT code (8 atoms): 29 s on 16 vCPUs (AMD EPYC).", "r²SCAN relaxation of the clean face in the DFT code (16 atoms): 18 s on 16 vCPUs (AMD EPYC).", "r²SCAN relaxation, 3 runs (128 to 129 atoms): 112 to 172 s each on 16 vCPUs (AMD EPYC, Intel Xeon).", "r²SCAN single point, with a search for lower electronic states, in the DFT code (128 atoms): 869 s on 16 vCPUs (AMD EPYC).", "PBEsol single point, with a search for lower electronic states, in the DFT code (128 atoms): 265 s on 16 vCPUs (AMD EPYC).", "RPBE single point, with a search for lower electronic states, in the DFT code (128 atoms): 346 s on 16 vCPUs (AMD EPYC).", "r²SCAN vibrations in the DFT code, 4 runs (128 to 129 atoms): 60 to 1,178 s each on one H200.", "search for forms and paths on a learned potential (129 atoms): 1,169 s on 16 vCPUs (Intel Xeon).", "r²SCAN single points on proposed structures in the DFT code, 2 runs (129 atoms): 448 to 476 s each on 16 vCPUs (AMD EPYC).", "r²SCAN climbing-image elastic band in the DFT code, 2 runs (129 atoms): 34 to 79 s each on one H200.", "r²SCAN single point, with a search for lower electronic states, in the DFT code, 4 runs (129 atoms): 37 to 61 s each on one H200.", "PBEsol single point, with a search for lower electronic states, in the DFT code, 4 runs (129 atoms): 16 to 23 s each on one H200.", "RPBE single point, with a search for lower electronic states, in the DFT code, 4 runs (129 atoms): 16 to 27 s each on one H200."]}